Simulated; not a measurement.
{"material": "amorphous SiO₂/largely crystalline HfO₂ with an oxide layer of 50% P and 50% Zr", "family": "dipole layers between amorphous silica and largely crystalline hafnia", "design": {"dopant": "Zr", "codopant": "P", "share": 50}, "added_cations_1e14_per_cm2": {"P": 3.63, "Zr": 3.63}, "method": "Learned potentials made this structure. NEP89 quenched the two films, and PET-MAD relaxed them, and then, with every mass set to 25 u, melted the middle of the stack at 5000 K, held it at 3200 K for 4.5 ps, cooled it to 1400 K in 9 ps and then to 100 K, and relaxed it. r²SCAN at 500 eV (PAW, Γ point, dipole correction) then relaxed it for up to 12 steps, towards 0.12 eV/Å. Atoms tagged 0 stayed where the potentials put them, and those tagged 2 moved as one body. The undoped stacks' and crystalline oxides' values were calculated beforehand in the DFT code, with the same PAW files. A threshold shift is the vacuum step of a blank, which is the same stack with a layer of HfO₂, less this stack's. In trials with P alone, no chain of bonds joined the silica to the hafnia in 3 of 16 cells. The shift of such a cell is that of two separate faces with the oxide between them, and not of a bonded gate stack.", "check_against_measurements": "This method missed its check: for six elements, differences between mean shifts were 0.32 V off, where 0.25 was allowed and predicting no change gives 0.44. That supports a large change's direction, and not its size. The other quantities are unchecked. No measured shift was compared for P. No measured shift was compared for Zr.", "limits": "There is no silicon channel, gate metal or fixed charge, and the layer was put at the interface by hand. The potentials have no explicit long-range electrostatics. PET-MAD's energies favour large dipoles more than r²SCAN's do, so it probably exaggerates differences between layers. The slab's free faces can set its gap. The melt's height is fixed by an assumed volume for each oxide, which the added thickness mostly repeats.", "note": "This is one small glass. Its step scatters from glass to glass by 0.6 to 1.2 V, depending on the layer, so only the mean of many is a prediction. A state's shares are as the DFT code divides it among the atoms, and another division would give other shares.", "zero_of_the_shifts": "The blank only adds HfO₂ to HfO₂, which should shift nothing, yet its vacuum step lies 0.26 ± 0.05 V from that of the stack with no layer, for an unknown cause. So the zero of these shifts is unsure by about that much, and those from the blank were mostly more negative than the measured ones.", "threshold_shift_of_all_cells_V": {"mean": -0.347, "standard_error": 0.082, "cells": 127, "mean_from_the_stack_with_no_layer": -0.082}, "r2SCAN": {"vacuum_step_hafnia_less_silica_eV": 0.13, "slab_gap_eV": 3.914, "highest_filled_state_shares": {"O": 0.95, "Si": 0.0, "Hf": 0.05, "P": 0.0, "Zr": 0.0}, "lowest_empty_state_shares": {"O": 0.63, "Si": 0.37, "Hf": 0.0, "P": 0.0, "Zr": 0.0}, "threshold_shift_V": -1.752, "largest_force_left_eV_per_angstrom": 0.104, "dopants": {"P": {"effective_coordination_number": 3.97, "oxygen_bond_angstrom": 1.541, "share_of_its_oxygens_on_Si": 0.19, "share_of_its_oxygens_on_Hf": 0.56}, "Zr": {"effective_coordination_number": 5.48, "oxygen_bond_angstrom": 2.084, "share_of_its_oxygens_on_Si": 0.04, "share_of_its_oxygens_on_Hf": 0.78}}, "Si_O_Si_bridges": 46, "oxygens_on_one_Si": 4, "O_O_bonds": 0}, "structure_from_the_learned_potentials": {"cell_angstrom": [10.5, 10.5, 30.0], "elements": "O Si O Si O O O Si Si Si Si O O O O O O O Si O O O O O O O O Si Si O O O Si Si Si Si O O O O O Si O Si Si O O Si O O O Si Si Si O O Si O O O O O O O O O O Si Si O O Si O O O O Hf O Hf O Hf O O O O O O O Hf O O O O Hf O Hf Hf Hf Hf Hf O O O O O O O O Hf Hf O O O O O O O O Hf Hf O O Hf O Hf O O Hf O Hf O Hf O O Hf O Hf O Hf Hf O Hf O O O O P P Zr O O O P O O Zr O O O O Zr O O O O O Zr O O P", "tags": "11100011011101111000110011011101001011001111000111100000000100000100000112211211111112122112122122112222121111211122211212222222211211212212112211111111111111111111111111", "positions_angstrom": [[8.496, 5.095, 12.838], [3.391, 2.079, 12.609], [6.484, 2.48, 9.978], [8.991, 2.382, 6.559], [5.299, 9.043, 7.458], [9.316, 6.219, 5.473], [2.76, 0.614, 13.134], [8.717, 0.912, 11.866], [4.609, 7.704, 8.041], [2.021, 4.767, 11.515], [6.194, 2.548, 11.584], [3.499, 8.729, 11.985], [9.418, 9.768, 7.82], [6.098, 3.647, 14.825], [6.935, 5.552, 9.81], [2.669, 6.289, 11.423], [4.412, 5.02, 9.762], [3.86, 3.095, 8.346], [1.38, 1.75, 6.918], [6.755, 5.609, 5.465], [2.803, 3.637, 12.362], [4.286, 7.789, 9.631], [10.026, 8.776, 5.472], [5.055, 3.831, 6.206], [5.972, 4.13, 11.827], [8.764, 1.192, 10.234], [8.08, 2.36, 7.913], [3.882, 7.367, 11.176], [9.624, 5.692, 11.864], [9.749, 7.297, 12.146], [10.437, 7.407, 7.67], [7.41, 1.764, 12.319], [5.292, 5.45, 6.139], [2.692, 6.386, 6.49], [2.929, 1.297, 9.464], [8.342, 5.941, 9.099], [5.244, 6.612, 11.661], [9.442, 5.528, 10.208], [0.071, 2.704, 6.831], [8.96, 0.892, 5.854], [1.957, 4.241, 9.942], [2.422, 9.567, 12.892], [0.546, 4.949, 12.117], [10.096, 8.773, 11.64], [9.948, 10.167, 6.322], [8.339, 5.241, 7.658], [8.464, 3.611, 5.64], [7.546, 1.548, 9.196], [8.862, 9.797, 11.948], [0.944, 9.358, 12.299], [4.873, 1.771, 11.985], [4.161, 2.634, 6.824], [5.199, 0.071, 7.973], [8.218, 5.172, 6.039], [0.951, 0.298, 6.32], [2.693, 2.35, 6.152], [10.4, 7.28, 6.04], [2.547, 5.174, 7.583], [3.906, 0.121, 8.951], [10.373, 8.734, 10.028], [8.208, 7.57, 8.939], [5.4, 6.366, 7.506], [3.919, 6.022, 5.456], [6.625, 0.3, 8.68], [1.715, 1.569, 8.481], [2.681, 1.64, 10.931], [4.995, 1.237, 6.847], [9.597, 8.398, 8.67], [3.162, 4.442, 8.911], [3.12, 7.67, 7.384], [1.366, 6.71, 5.638], [5.688, 5.32, 10.769], [5.585, 0.97, 18.77], [1.842, 9.741, 24.54], [1.843, 6.243, 24.544], [6.757, 6.287, 15.501], [4.712, 4.636, 20.154], [1.84, 2.741, 24.541], [1.414, 10.072, 18.697], [0.746, 6.35, 20.9], [7.164, 2.198, 18.69], [3.832, 6.846, 19.902], [4.993, 8.954, 18.134], [5.926, 6.162, 20.89], [5.405, 9.728, 20.889], [4.247, 4.493, 22.531], [3.905, 2.493, 14.205], [9.497, 4.499, 22.53], [2.993, 7.992, 24.116], [3.257, 4.409, 18.877], [3.08, 0.863, 18.57], [9.5, 7.991, 22.531], [0.022, 9.763, 20.727], [2.989, 0.992, 24.113], [6.768, 0.994, 22.727], [2.356, 7.765, 20.651], [0.407, 9.741, 23.011], [5.658, 6.243, 23.015], [5.798, 7.967, 19.835], [9.603, 7.986, 19.648], [9.494, 0.998, 22.528], [1.522, 4.493, 22.726], [9.533, 9.745, 24.479], [9.531, 2.746, 24.48], [8.845, 3.395, 19.235], [9.535, 6.243, 24.486], [6.237, 4.072, 18.88], [8.872, 5.976, 19.948], [2.229, 4.714, 17.178], [10.301, 4.561, 20.258], [6.772, 4.494, 22.725], [1.124, 6.395, 16.582], [0.303, 2.719, 20.965], [9.838, 9.533, 18.248], [4.243, 0.993, 22.53], [7.094, 6.243, 24.544], [4.284, 9.744, 24.488], [0.527, 4.406, 18.439], [4.464, 0.257, 17.273], [8.239, 0.994, 24.112], [5.016, 2.699, 20.836], [4.284, 6.24, 24.484], [8.243, 7.992, 24.115], [1.527, 7.992, 22.725], [2.99, 4.491, 24.115], [7.091, 2.745, 24.542], [6.774, 7.992, 22.726], [5.654, 2.744, 23.014], [7.093, 9.742, 24.541], [9.704, 1.108, 20.378], [0.328, 1.357, 18.64], [5.655, 9.742, 23.016], [6.261, 6.708, 18.173], [1.255, 8.067, 19.031], [0.404, 2.743, 23.012], [5.016, 1.983, 16.343], [8.241, 4.494, 24.114], [1.518, 0.992, 22.724], [10.055, 2.834, 17.254], [0.406, 6.244, 23.015], [7.807, 1.154, 20.191], [5.811, 7.709, 16.491], [4.249, 7.998, 22.534], [4.281, 2.742, 24.483], [10.147, 8.355, 15.818], [9.163, 2.933, 14.893], [10.193, 6.9, 16.307], [3.196, 8.74, 15.678], [4.266, 0.784, 20.376], [1.276, 3.242, 16.379], [8.294, 0.48, 14.619], [9.869, 1.469, 12.947], [9.439, 1.485, 14.489], [2.371, 8.8, 14.38], [2.489, 9.564, 16.805], [7.898, 4.806, 14.789], [7.728, 8.429, 19.782], [3.677, 7.345, 16.046], [8.386, 1.395, 17.335], [4.543, 9.522, 15.504], [8.914, 9.971, 16.446], [7.201, 9.088, 16.434], [8.385, 4.203, 16.862], [2.651, 9.78, 20.424], [10.452, 0.968, 15.549], [3.926, 4.24, 16.02], [7.789, 5.364, 18.357], [9.555, 5.982, 15.273], [9.353, 6.862, 17.655], [4.739, 3.136, 15.323]]}, "structure_after_r2SCAN": {"cell_angstrom": [10.5, 10.5, 30.0], "elements": "O Si O Si O O O Si Si Si Si O O O O O O O Si O O O O O O O O Si Si O O O Si Si Si Si O O O O O Si O Si Si O O Si O O O Si Si Si O O Si O O O O O O O O O O Si Si O O Si O O O O Hf O Hf O Hf O O O O O O O Hf O O O O Hf O Hf Hf Hf Hf Hf O O O O O O O O Hf Hf O O O O O O O O Hf Hf O O Hf O Hf O O Hf O Hf O Hf O O Hf O Hf O Hf Hf O Hf O O O O P P Zr O O O P O O Zr O O O O Zr O O O O O Zr O O P", "tags": "11100011011101111000110011011101001011001111000111100000000100000100000112211211111112122112122122112222121111211122211212222222211211212212112211111111111111111111111111", "positions_angstrom": [[8.483, 5.083, 12.608], [3.416, 2.028, 12.525], [6.522, 2.527, 9.916], [8.991, 2.382, 6.559], [5.299, 9.043, 7.458], [9.316, 6.219, 5.473], [2.819, 0.578, 13.124], [8.727, 0.896, 11.796], [4.609, 7.704, 8.041], [2.048, 4.744, 11.513], [6.183, 2.516, 11.509], [3.53, 8.741, 11.888], [9.418, 9.768, 7.82], [6.276, 3.691, 14.557], [6.967, 5.524, 9.834], [2.709, 6.262, 11.423], [4.426, 5.024, 9.738], [3.86, 3.095, 8.346], [1.38, 1.75, 6.918], [6.755, 5.609, 5.465], [2.814, 3.589, 12.334], [4.309, 7.769, 9.619], [10.026, 8.776, 5.472], [5.055, 3.831, 6.206], [5.92, 4.082, 11.804], [8.778, 1.153, 10.168], [8.08, 2.36, 7.913], [3.91, 7.345, 11.159], [9.684, 5.702, 11.764], [9.797, 7.294, 12.09], [10.437, 7.407, 7.67], [7.379, 1.695, 12.229], [5.292, 5.45, 6.139], [2.692, 6.386, 6.49], [2.899, 1.258, 9.48], [8.342, 5.941, 9.099], [5.273, 6.599, 11.644], [9.531, 5.558, 10.113], [0.071, 2.704, 6.831], [8.96, 0.892, 5.854], [1.965, 4.232, 9.938], [2.465, 9.544, 12.835], [0.575, 4.946, 12.096], [10.132, 8.777, 11.614], [9.948, 10.167, 6.322], [8.339, 5.241, 7.658], [8.464, 3.611, 5.64], [7.552, 1.542, 9.177], [8.891, 9.785, 11.915], [0.98, 9.362, 12.263], [4.83, 1.712, 11.737], [4.161, 2.634, 6.824], [5.199, 0.071, 7.973], [8.218, 5.172, 6.039], [0.951, 0.298, 6.32], [2.693, 2.35, 6.152], [10.4, 7.28, 6.04], [2.547, 5.174, 7.583], [3.906, 0.121, 8.951], [10.406, 8.74, 10.001], [8.208, 7.57, 8.939], [5.4, 6.366, 7.506], [3.919, 6.022, 5.456], [6.625, 0.3, 8.68], [1.715, 1.569, 8.481], [2.558, 1.573, 10.937], [4.995, 1.237, 6.847], [9.597, 8.398, 8.67], [3.162, 4.442, 8.911], [3.12, 7.67, 7.384], [1.366, 6.71, 5.638], [5.697, 5.293, 10.763], [5.826, 1.031, 18.452], [2.082, 9.862, 24.197], [2.083, 6.364, 24.201], [6.893, 6.371, 15.234], [4.922, 4.772, 19.818], [2.08, 2.862, 24.197], [1.633, 10.202, 18.433], [0.993, 6.46, 20.565], [7.343, 2.336, 18.402], [4.066, 6.931, 19.597], [5.198, 9.047, 17.868], [6.18, 6.272, 20.553], [5.642, 9.855, 20.568], [4.487, 4.614, 22.188], [4.125, 2.44, 14.029], [9.736, 4.62, 22.186], [3.233, 8.113, 23.773], [3.49, 4.535, 18.516], [3.312, 0.974, 18.254], [9.74, 8.112, 22.188], [0.266, 9.908, 20.399], [3.229, 1.113, 23.77], [7.008, 1.115, 22.384], [2.599, 7.876, 20.328], [0.647, 9.862, 22.668], [5.898, 6.364, 22.672], [6.056, 8.095, 19.559], [9.834, 8.105, 19.369], [9.733, 1.119, 22.185], [1.762, 4.614, 22.383], [9.773, 9.866, 24.136], [9.771, 2.867, 24.137], [9.066, 3.539, 18.934], [9.775, 6.364, 24.143], [6.451, 4.22, 18.552], [9.1, 6.111, 19.667], [2.417, 4.89, 16.852], [10.522, 4.685, 19.959], [7.012, 4.616, 22.382], [1.272, 6.546, 16.22], [0.538, 2.838, 20.625], [10.054, 9.668, 17.968], [4.483, 1.114, 22.187], [7.334, 6.364, 24.2], [4.524, 9.865, 24.145], [0.763, 4.556, 18.134], [4.681, 0.323, 16.984], [8.479, 1.115, 23.769], [5.272, 2.819, 20.476], [4.524, 6.362, 24.141], [8.483, 8.113, 23.771], [1.767, 8.114, 22.381], [3.229, 4.612, 23.771], [7.331, 2.866, 24.198], [7.014, 8.113, 22.383], [5.894, 2.865, 22.671], [7.333, 9.863, 24.198], [9.909, 1.243, 20.057], [0.557, 1.501, 18.317], [5.895, 9.863, 22.672], [6.518, 6.863, 17.898], [1.474, 8.191, 18.728], [0.644, 2.864, 22.668], [5.267, 2.101, 16.153], [8.481, 4.615, 23.771], [1.758, 1.113, 22.381], [10.291, 2.973, 16.988], [0.646, 6.365, 22.672], [8.014, 1.319, 19.898], [6.007, 7.811, 16.228], [4.489, 8.12, 22.19], [4.521, 2.864, 24.14], [10.28, 8.5, 15.493], [9.373, 3.055, 14.628], [10.336, 7.044, 15.974], [3.355, 8.72, 15.523], [4.502, 0.907, 20.053], [1.455, 3.431, 16.035], [8.448, 0.628, 14.406], [9.96, 1.553, 12.697], [9.616, 1.603, 14.262], [2.487, 8.69, 14.256], [2.681, 9.624, 16.584], [8.028, 4.875, 14.591], [7.974, 8.585, 19.492], [3.843, 7.345, 15.948], [8.591, 1.538, 17.068], [4.692, 9.492, 15.239], [9.084, 10.106, 16.216], [7.367, 9.226, 16.17], [8.588, 4.328, 16.591], [2.894, 9.886, 20.114], [10.657, 1.068, 15.267], [4.109, 4.32, 15.707], [8.012, 5.502, 18.088], [9.677, 6.132, 14.948], [9.534, 6.996, 17.341], [4.935, 3.19, 15.098]]}, "run_times": ["melt and quench of 2 cells with the learned potential PET-MAD, 64 runs (170 atoms): 2,089 to 5,265 s each on 4 vCPUs (AMD EPYC, Intel Xeon).", "r²SCAN relaxation, 128 runs (170 atoms): 126 to 1,198 s each on 16 vCPUs (AMD EPYC, Intel Xeon).", "HSE06 single point, 4 runs (170 atoms): 763 to 935 s each on 16 vCPUs (Intel Xeon)."]}